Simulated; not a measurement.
{"formula": "Sm2MgIrO6", "space_group": "P2_1/c", "property": "magnetic ground state among collinear orders", "method": {"name": "r²SCAN", "program": "our DFT code", "known_error": "On insulators without a U in our tests, it told rightly whether a magnet has a net moment or is an antiferromagnet in 124 of 135, missed measured ordered moments by 0.4 μB on average, and gave an order to 9 of 22 that really have none. Its competing phases and elements may have used one too. Put on one zero, their energies agreed within 0.13 meV per atom in nine of ten, but about one magnetic run in fifty ended in another state."}, "notes": ["The moments are spins alone, and a site's is that within a sphere whose radius is about 0.4 of its atom's shortest bond. That holds only a third to three quarters of a 4d or 5d ion's spin.", "A label such as O1 counts that element's sites, in the structure's order.", "The values with spin–orbit coupling rest on a further run, with no atom moved and the spins started along c. All the others leave it out. That run, and the one without it on the same k-points, are VASP's in r²SCAN, since our DFT code can't add it with our PAW files that hold 4f electrons in the core. VASP's hold them there too.", "Sm is calculated as trivalent, with its 4f electrons held in the core, so their moment and levels are left out. Its PAW file is pslibrary's, regenerated with an added f projector that was set by agreement with VASP.", "Sm's empty 4f level may really lie below the conduction band, and narrow the gap.", "The ground state's values with spin–orbit coupling are our DFT code's without it, plus the changes that VASP finds in r²SCAN, since our DFT code can't add it with our PAW files that hold 4f electrons in the core.", "The magnetic orders were compared without spin–orbit coupling, which is strong on Ir, and can change which is lowest."], "caution": "Some of these results are doubtful; see the notes after them.", "values": {"magnetic_order_without_4f_moments": "antiferromagnetic", "kind_of_order_is_decided_in_this_method": true, "net_moment_without_4f_moments_μB_per_formula_unit": 0.0, "site_moments_without_4f_moments_μB": {"Ir": [0.45, -0.45], "O1": [0.06, -0.06], "O3": [0.06, -0.06]}, "with_spin_orbit": {"sizes_of_spin_moments_without_4f_moments_μB": {"Ir": 0.28}}, "without_it_on_the_same_k_points": {"sizes_of_spin_moments_without_4f_moments_μB": {"Ir": 0.45}}, "list_of_orders": [{"order": "the ground state's order (spins opposed in all of the Ir–Ir pairs at 5.39 Å, half at 5.50 Å and none at 5.72 Å)", "energy_meV_per_magnetic_atom": -2.2}, {"order": "parallel spins", "energy_meV_per_magnetic_atom": 0}, {"order": "spins opposed in none of the Ir–Ir pairs at 5.39 Å, half at 5.50 Å and none at 5.72 Å", "energy_meV_per_magnetic_atom": 0.1}, {"order": "spins opposed in none of the Ir–Ir pairs at 5.39 Å, half at 5.50 Å and all at 5.72 Å", "energy_meV_per_magnetic_atom": 1.2}]}, "structure": {"cell": {"a": 5.386, "b": 5.723, "c": 9.399, "beta": 125.06}, "sites": [["Sm", "4e", 0.27, 0.0689, 0.748], ["Mg", "2a", 0, 0, 0], ["Ir", "2d", 0.5, 0, 0.5], ["O", "4e", 0.1487, 0.0311, 0.2528], ["O", "4e", 0.2473, 0.7011, 0.0547], ["O", "4e", 0.3659, 0.2044, 0.053]], "relaxed_in": "r²SCAN", "starting_structure": "a calculated one from the Materials Project"}, "ground_state": {"method": "r²SCAN", "program": "our DFT code", "energy_above_hull_meV_per_atom": 0}, "notes_on_the_results": {"notes": ["By their coarse meshes of k-points, the list's energies can be several meV off.", "Spins are opposed in all of the Ir–Ir pairs at 5.39 Å and in half at 5.50 Å. The spins form alternating (100) layers, 4.4 Å apart.", "This is the lowest state found from nine collinear starts. The list's distances and energies, per Ir, are from rougher runs with fewer k-points, on the structure relaxed from parallel spins. With the full k-points, and relaxed only where that promised a gain, this state lies 2.1 meV per Ir below parallel spins. Relaxing this order promised next to no gain, so its structure is the one to which the parallel start relaxed. The list leaves out further states, from +1.2 up.", "The ground state's band edges weren't searched for again with spin–orbit coupling, so its gap with that may be too wide.", "Without a U, the gap in r²SCAN of a compound with moments on an open d shell can be several times too narrow."]}}